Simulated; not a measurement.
{"formula": "ScAg8Zn4", "space_group": "I4/mmm", "property": "electric field gradients and quadrupole couplings", "method": {"name": "r²SCAN", "program": "dft", "known_error": "In our tests on 74 crystals, 83 quadrupole couplings of various elements lay typically 10% from the measured ones, and within 25% four times in five, though small ones can be far off."}, "notes": ["The gradients are for atoms at rest. Vzz is the tensor's principal value of largest size. A coupling is the size of eQVzz/h, for the isotope's tabulated quadrupole moment Q (Stone, IAEA, INDC(NDS)-0833, 2021). A site's number counts its element's sites in the structure's order."], "caution": "Some of these results are doubtful; see the notes after them.", "structure": {"cell": {"a": 9.241, "c": 5.129}, "sites": [["Sc", "2a", 0, 0, 0], ["Ag", "8i", 0.3464, 0, 0], ["Ag", "8j", 0.2874, 0.5, 0], ["Zn", "8f", 0.25, 0.25, 0.25]], "relaxed_in": "r²SCAN", "starting_structure": "a calculated one from the Alexandria database"}, "values": {"sites": {"Sc": {"Vzz_1e21_V_per_m2": 0.2, "asymmetry": 0.0, "Vzz_axis": "along c", "isotope": "45Sc", "quadrupole_coupling_size_MHz": 1.08, "highest_NQR_line_MHz": 0.231}, "Ag1": {"Vzz_1e21_V_per_m2": -1.59, "asymmetry": 0.75}, "Ag2": {"Vzz_1e21_V_per_m2": -4.37, "asymmetry": 0.12}, "Zn": {"Vzz_1e21_V_per_m2": -2.26, "asymmetry": 0.14, "isotope": "67Zn", "quadrupole_coupling_size_MHz": 6.68, "highest_NQR_line_MHz": 1.99}}}, "ground_state": {"method": "r²SCAN", "program": "dft", "energy_above_hull_meV_per_atom": 34, "magnetic_order": "none"}, "notes_on_the_results": {"notes": ["At Ag1, Ag2 and Zn, a coarser mesh of k-points may change the gradient by up to a quarter, or by 0.04 × 10²¹ V/m² where it is small."]}, "run_times": {"this_property": ["r²SCAN single point with electric field gradients (13 atoms, 1,029 k-points): 17 s on 16 vCPUs (AMD EPYC).", "r²SCAN single point with electric field gradients (13 atoms, 384 k-points): 31 s on 4 vCPUs (Intel Xeon).", "Together these used 6.6 vCPU-minutes."]}}